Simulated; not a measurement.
{"formula": "TiRh2", "space_group": "Pnma", "property": "Bader charges", "method": {"name": "r²SCAN, with Bader's analysis of the density", "program": "our DFT code", "known_error": "In our tests on over 100 crystals, our DFT code's and VASP's mean charges of an element differed by 0.01 e in the median, and by about 0.3 e at most, in perchlorates, where our DFT code's match a calculation with all the electrons."}, "notes": ["Sites are numbered by element in the order of the structure's list, and are given only where an element's atoms differ by 0.05 e or more.", "A Bader charge is not an oxidation state: in a salt it's usually smaller, and in an alloy it also counts how the atoms share the space.", "Our own script averages the atoms' charges, and gives any maximum of the density on a bond between two like atoms of a non-metal or metalloid to those atoms.", "Electrons between the atoms, as in an electride, count as an atom's unless the density has a maximum there."], "values": {"mean_charges_e": {"Ti": 1.53, "Rh": -0.77}, "charges_of_unlike_sites_e": {"Rh1": -0.71, "Rh2": -0.82}, "mean_basin_volumes_Å3": {"Ti": 8.8, "Rh": 16.9}}, "structure": {"cell": {"a": 5.28, "b": 4.132, "c": 7.831}, "sites": [["Ti", "4c", 0.1858, 0.25, 0.1056], ["Rh", "4c", 0.0438, 0.25, 0.7817], ["Rh", "4c", 0.1678, 0.25, 0.4372]], "relaxed_in": "r²SCAN", "starting_structure": "a calculated one from the Open Quantum Materials Database"}, "ground_state": {"method": "r²SCAN", "program": "our DFT code", "energy_above_hull_meV_per_atom": 0, "magnetic_order": "none"}, "run_times": {"this_property": ["Our DFT code, r²SCAN single point with Bader charges (12 atoms, 504 k-points): 42 s on 4 vCPUs (AMD EPYC)."]}}